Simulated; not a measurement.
{"formula": "SiO2", "space_group": "P2_1/c", "property": "surface energy and band edges", "of": {"face": "(1 0 0)", "termination": "O, with Si at 0.69 Å beneath it as cut"}, "method": {"name": "r²SCAN on a slab", "program": "dft"}, "notes": ["The cut breaks 8.3 Si–O (1.61 Å) bonds per nm², for the two new faces together.", "The slab is bare and stoichiometric. A learned potential (PET-OMat) chose its cut and starting positions, from which r²SCAN relaxed it.", "The remaining notes are on the crystal's structure and ground state.", "The gap in r²SCAN is typically 20 to 30% too narrow, by our tests."], "caution": "Some of these results are doubtful; see the notes after them.", "structure": {"cell": {"a": 8.524, "b": 4.939, "c": 9.796, "beta": 124.09}, "sites": [["Si", "4e", 0.1241, 0.107, 0.2876], ["Si", "4e", 0.374, 0.2414, 0.6628], ["O", "4e", 0.057, 0.7041, 0.768], ["O", "4e", 0.1988, 0.1602, 0.1708], ["O", "4e", 0.2959, 0.164, 0.4754], ["O", "4e", 0.4723, 0.5197, 0.2796]], "relaxed_in": "r²SCAN", "starting_structure": "a calculated one from the Materials Project", "slab": {"atoms": 48, "thickness_A": 14.1, "surface_cell": {"a": 4.94, "b": 9.8, "gamma": 90.0}}}, "values": {"surface_energy_J_per_m2": null, "ionisation_energy_eV": null, "electron_affinity_eV": null}, "ground_state": {"method": "r²SCAN", "program": "dft", "energy_above_hull_meV_per_atom": 8, "magnetic_order": "none"}, "notes_on_the_results": {"notes": ["More than 3.5 Å below the face, neighbouring atoms move 0.5 Å against each other as the slab relaxes, so it may no longer be a piece of this crystal. So its figures are unreliable, and none is given as a value.", "The remaining notes are on the crystal's structure and ground state.", "The crystal lies 8 meV per atom above another structure of this formula, a measured one (COD 9005017) in space group P3_221."], "on_the_method": {"known_error": "None applies, since it gives no value."}}, "run_times": {"this_property": ["The learned potential PET-OMat, first guess at the structure, which DFT may not use (24 atoms): 9 s on 4 vCPUs (Intel Xeon).", "The learned potential PET-OMat, screening and relaxations of candidate slabs, 3 runs (at most 128 atoms): from 2.9 min (1 face) to 17 min (14 faces) on 16 vCPUs (AMD EPYC), summing to 27 min.", "r²SCAN relaxation in a fixed cell, 7 runs (8 k-points, cell with vacuum): from 32 s (72 atoms, 6 steps) to 90 s (48 atoms, 25 steps) on 16 vCPUs (AMD EPYC), summing to 6.1 min.", "r²SCAN single point, 8 runs (cell with vacuum): from 11 s (48 atoms, 6 k-points) to 24 s (72 atoms, 15 k-points) on 16 vCPUs (AMD EPYC), summing to 2.3 min.", "r²SCAN single point, 4 runs: from 13 s (24 atoms, 45 k-points) to 23 s (48 atoms, 6 k-points, cell with vacuum) on 4 vCPUs (AMD EPYC), summing to 75 s.", "r²SCAN single point with band energies, 2 runs (72 atoms, 15 k-points, cell with vacuum): 42 s (bands at 29 k-points) and 43 s (bands at 18 k-points) on 16 vCPUs (AMD EPYC).", "r²SCAN single point with band energies, 2 runs (24 atoms, bands at 1 k-point): 13 s (16 k-points) and 13 s (30 k-points) on 4 vCPUs (AMD EPYC).", "HSE06 single point, 3 runs: from 13 s (24 atoms, 16 k-points) to 55 s (48 atoms, 6 k-points, cell with vacuum) on 16 vCPUs (AMD EPYC), summing to 1.9 min.", "Together these used 10 vCPU-hours.", "These runs were for 5 cuts of its faces together."]}}